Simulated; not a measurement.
{"film": "amorphous Ga–Zn oxide (Ga:Zn = 1:5)", "defect": "an oxygen vacancy", "method": "Plane-wave PAW DFT in VASP 6.6.1, with the potentials In_d, Ga_d_GW, Zn, O and H, at 450 eV, in a periodic amorphous cell of about 72 metal atoms, made self-consistent at the one k-point (¼, ¼, ¼). Each run begins with a rough one in PBEsol, which in a charged cell gives a BRMIX warning, as it starts from neutral atoms. Every run is a single point at a structure that r²SCAN relaxed in our DFT code, in a cell that a learned potential had quenched. A defect's structure is a minimum from a search about one site. It needn't be the lowest there, nor its charge the stable one. The cell has one defect for about 100 O, and a uniform background cancels any charge. Its O are matched to the perfect film's by the least movement, which also names any vacant site, and a distance from the defect is from the nearest of that site and its H. r²SCAN and LAK are meta-GGAs, and HSE06 is a screened hybrid. A hyperfine coupling, as ESR or ENDOR sees it, is between the cell's one unpaired electron and a nucleus, with the atoms at rest, scalar relativity and no spin–orbit coupling. It has an isotropic (Fermi contact) part and a dipolar one, and its principal values include both. The core's polarisation is included for O, and left out for the metals. The nuclear g-factors are 5.586 for ¹H, −0.758 for ¹⁷O, 1.231 for ¹¹⁵In, 1.344 for ⁶⁹Ga and 0.350 for ⁶⁷Zn, from PySCF's table. An atom's spin is that within its own sphere, so the atoms' spins add up to less than one, and H's small sphere holds only about 37% of a neutral H atom's. The spread is the share of the atoms over which the spin lies, by the participation ratio of their spins' sizes. The pattern's standard deviation is that in field of all the ESR lines together, resolved splittings included, from the couplings of all the cell's In, Ga and H, taken as those isotopes, over all directions, at a g of 2 and in a much greater field. It isn't one line's width, and where one nucleus gives most of it, ESR may see separate lines. In, Ga and Zn count as bonded to O within 2.65, 2.35 and 2.5 Å, and to H within 2.45, 2.2 and 2.25, and H to O within 1.3.", "film's_making": "The film is modelled by 7 cubic, periodic and stoichiometric cells of 150 atoms, with no surface and no hydrogen of their own. A learned potential cooled each from a melt, at 30 K/ps from 1,900 to 700 K, at no pressure. Most compositions were cooled more slowly, but those like this one then tend to crystallise. 1 more of this film's cells was dropped for beginning to crystallise. r²SCAN relaxed the cells to zero pressure, though a cube keeps a shear stress of about 1 GPa, and aged them: it put a vacancy (neutral, and +2) or a proton at each O, or a hydride beside each metal atom, relaxed, undid that and relaxed again, and kept any form that was over 0.04 eV lower with no O–O or metal–metal bond. A wider search can still find lower ones. A sputtered or ALD film isn't made so, and its structure may differ.", "known_errors": "Such a form is almost never the stable one, and many sites have none. Of about 2,100, 99% lay over the mean of the two neighbouring charges in HSE06, and a neutral H atom by 1.7 to 3.2 eV. In eight small radicals in r²SCAN, each element's largest principal values were on average within 3% of those of PySCF with all electrons. In another, whose spin lies in a p orbital of O, r²SCAN's isotropic part there was 50% too large, and HSE06's 4%. At a Zn with spin in its d shell, the core's term that is left out can exceed the isotropic coupling. In six defects' cells in r²SCAN, four k-points moved the largest isotropic coupling by at most 3%, though in three the gap closed, so a larger cell, which wasn't tried, might not hold the electron so. LAK's and HSE06's values are at r²SCAN's structure, and would differ at their own. No second code has repeated a film.", "lab_check": "Against the largest principal values at ten nuclei, of interstitial Zn in ZnSe, H in CaF₂, muonium in MgO and the radicals ZnH, GaO and InO, HSE06's median miss was 5%, with eight within 30%, which passes our bars of 15% and three quarters. r²SCAN's was 5%, and LAK's 6%. But the only Ga and In among them, in GaO and InO, were 46 and 68% too small in HSE06, 30 and 44% in r²SCAN, and 10 and 12% in LAK. We found no measured coupling of a vacancy, or in a film.", "series": "Hyperfine couplings: oxygen vacancies in amorphous Ga–Zn oxide (Ga:Zn = 1:5)", "cell": {"name": "cell 3, site 90", "atoms_with_no_defect": "Ga12 Zn60 O78", "side_Å": 12.41, "film's_density_g/cm³": 5.27}, "charge": "+1", "metals_about_the_vacant_site_in_the_perfect_film": "Zn4", "atoms_within_4_Å_of_the_defect_or_described_below,_by_their_numbers_in_this_cell,_xyz_in_Å": "the vacant site: 0.00 0.00 0.00; Zn 45: 0.91 -0.24 -1.57; Zn 22: -1.66 -0.31 -0.95; Zn 38: 0.01 1.95 0.35; O 128: 1.74 1.40 -0.64; Zn 58: 0.29 -0.32 2.35; O 117: -2.36 1.13 0.04; O 109: -0.41 1.55 2.23; O 126: 2.10 -0.77 1.66; O 119: 2.35 -1.40 -1.15; O 127: -2.07 -2.14 -0.61; O 141: -1.06 -1.73 2.30; Zn 44: 3.10 0.10 0.16; O 79: -0.61 2.83 -1.28; Zn 13: 2.01 -2.46 0.51; Ga 0: -1.17 -2.88 0.85; O 124: 0.46 0.67 -3.25; Zn 39: 1.24 2.39 -2.34; O 85: 0.47 -3.53 0.44; O 116: -2.39 -0.35 -2.81; O 107: 1.20 3.44 1.15; Zn 55: -2.56 2.69 -1.12; Zn 14: -4.01 0.87 0.74; Zn 24: 0.57 1.86 -5.01", "electrons": "one more than O²⁻, OH⁻, H⁻ and H₂ need", "spin's_spread": {"r²SCAN": 0.067, "LAK": 0.062, "HSE06": 0.054}, "atom_with_the_most_spin_in_its_sphere": {"r²SCAN": "Zn 45", "LAK": "Zn 45", "HSE06": "Zn 45"}, "nuclei,_which_are_any_H_and_the_atoms_with_the_most_spin_or_contact_density": [{"nucleus": "⁶⁷Zn of atom 45", "neighbours": "O at 1.90, 1.96 and 2.06 Å; nearest metal Zn at 2.65 Å", "from_the_defect_Å": 1.83, "in_the_perfect_film": "O at 1.89, 1.93, 1.95 and 2.11 Å; nearest metal Zn at 2.66 Å", "moved_from_there_Å": 0.33, "spin_in_s,_p_and_d": {"r²SCAN": "0.060 0.058 0.010", "LAK": "0.065 0.063 0.007", "HSE06": "0.067 0.061 0.010"}, "isotropic_coupling_MHz": {"r²SCAN": 274, "LAK": 281, "HSE06": 295}, "principal_values_MHz": {"r²SCAN": [261, 266, 296], "LAK": [266, 271, 304], "HSE06": [281, 285, 318]}}, {"nucleus": "⁶⁷Zn of atom 22", "neighbours": "O at 1.89, 1.90 and 2.00 Å; nearest metal Zn at 2.65 Å", "from_the_defect_Å": 1.94, "in_the_perfect_film": "O at 1.91, 1.93, 1.96 and 2.00 Å; nearest metal Zn at 2.91 Å", "moved_from_there_Å": 0.2, "spin_in_s,_p_and_d": {"r²SCAN": "0.041 0.055 0.016", "LAK": "0.044 0.059 0.013", "HSE06": "0.047 0.059 0.014"}, "isotropic_coupling_MHz": {"r²SCAN": 185, "LAK": 187, "HSE06": 203}, "principal_values_MHz": {"r²SCAN": [172, 177, 207], "LAK": [172, 177, 210], "HSE06": [189, 193, 226]}}, {"nucleus": "¹⁷O of atom 127", "neighbours_(and_how_many_O_each_metal_has)": "Ga at 1.87 Å (4 O), Zn at 1.90 Å (3 O), Zn at 2.01 Å (5 O), Zn at 2.20 Å (5 O)", "from_the_defect_Å": 3.04, "in_the_perfect_film": "Ga at 1.88 Å (4 O), Zn at 1.91 Å (4 O), Zn at 2.04 Å (5 O), Zn at 2.12 Å (5 O)", "moved_from_there_Å": 0.1, "spin_in_s,_p_and_d": {"r²SCAN": "0.004 0.051 0.000", "LAK": "0.004 0.053 0.000", "HSE06": "0.004 0.047 0.000"}, "isotropic_coupling_MHz": {"r²SCAN": -34.2, "LAK": -36.1, "HSE06": -34.7}, "principal_values_MHz": {"r²SCAN": [-23.9, -24.0, -54.7], "LAK": [-26.1, -26.4, -55.8], "HSE06": [-24.8, -25.2, -54.2]}}, {"nucleus": "¹⁷O of atom 124", "neighbours_(and_how_many_O_each_metal_has)": "Ga at 1.85 Å (4 O), Zn at 1.96 Å (3 O), Zn at 2.09 Å (5 O), Zn at 2.13 Å (4 O)", "from_the_defect_Å": 3.35, "in_the_perfect_film": "Ga at 1.83 Å (4 O), Zn at 1.95 Å (4 O), Zn at 2.07 Å (5 O), Zn at 2.20 Å (5 O)", "moved_from_there_Å": 0.06, "spin_in_s,_p_and_d": {"r²SCAN": "0.005 0.045 0.000", "LAK": "0.005 0.046 0.000", "HSE06": "0.005 0.043 0.000"}, "isotropic_coupling_MHz": {"r²SCAN": -42.4, "LAK": -44.3, "HSE06": -44.3}, "principal_values_MHz": {"r²SCAN": [-33.1, -33.5, -60.7], "LAK": [-35.5, -35.6, -61.9], "HSE06": [-35.0, -35.5, -62.4]}}, {"nucleus": "⁶⁷Zn of atom 14", "neighbours": "O at 1.81, 1.86 and 2.03 Å; nearest metal Zn at 2.76 Å", "from_the_defect_Å": 4.17, "in_the_perfect_film": "O at 1.80, 1.85 and 2.03 Å; nearest metal Zn at 2.69 Å", "moved_from_there_Å": 0.21, "spin_in_s,_p_and_d": {"r²SCAN": "0.005 0.002 0.000", "LAK": "0.005 0.002 0.000", "HSE06": "0.004 0.002 0.000"}, "isotropic_coupling_MHz": {"r²SCAN": 23.6, "LAK": 20.9, "HSE06": 19.8}, "principal_values_MHz": {"r²SCAN": [23.1, 23.4, 24.3], "LAK": [20.4, 20.6, 21.5], "HSE06": [19.4, 19.5, 20.6]}}, {"nucleus": "⁶⁷Zn of atom 24", "neighbours": "O at 1.85, 1.96, 2.09 and 2.13 Å; nearest metal Zn at 2.80 Å", "from_the_defect_Å": 5.38, "in_the_perfect_film": "O at 1.85, 1.95, 2.20, 2.25 and 2.32 Å; nearest metal Zn at 2.69 Å", "moved_from_there_Å": 0.18, "spin_in_s,_p_and_d": {"r²SCAN": "0.003 0.002 0.002", "LAK": "0.002 0.002 0.002", "HSE06": "0.002 0.002 0.001"}, "isotropic_coupling_MHz": {"r²SCAN": 12.1, "LAK": 11.0, "HSE06": 10.7}, "principal_values_MHz": {"r²SCAN": [11.3, 11.6, 13.5], "LAK": [10.2, 10.5, 12.4], "HSE06": [10.0, 10.1, 11.9]}}], "ESR_pattern's_standard_deviation_mT": {"whole": {"r²SCAN": 1.6, "LAK": 1.5, "HSE06": 1.4}, "without_the_nucleus_that_adds_most": {"r²SCAN": 1.2, "LAK": 1.3, "HSE06": 1.2}}, "run_times": ["r²SCAN single point with spin, and hyperfine couplings, in VASP (149 atoms): 986 s on 16 vCPUs (Intel Xeon).", "LAK single point with spin, and hyperfine couplings, in VASP (149 atoms): 1,990 s on 16 vCPUs (AMD EPYC).", "HSE06 single point with spin, and hyperfine couplings, in VASP (149 atoms): 2,835 s on 32 vCPUs (AMD EPYC)."]}